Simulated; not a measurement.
{"material": "amorphous Al₂Ti₂O₇ on SiGe", "family": "amorphous insulators on silicon, germanium and other cubic channels", "design": {"channel": "SiGe", "host": "Al", "guest": "Ti", "share": 0.5, "nitrogen": 0}, "what": "band alignment of amorphous Al₂Ti₂O₇ and SiGe(001), as the mean of 10 stacks", "method": "A stack is periodic, with two abrupt interfaces on SiGe(001), and has no native oxide, interlayer, hydrogen or fixed charge. The insulator has just enough extra anions to take the electrons of the faces' cut bonds. The channel is an unstrained, ordered cell of eight atoms, and not a random alloy. The insulator was melted and quenched between the faces by the learned potential PET-MAD, with every mass set to 25 u, under restraints that keep the channel whole, its back bonds free of anions, the anions apart and the film unpolarised. Then r²SCAN relaxed it for up to about eight steps at one k-point, with the channel's inner planes held, and lined up the two sides by the potentials at their atoms. The insulator's edges are medians over 6 cells of the glass alone, which PET-MAD quenched and r²SCAN relaxed. They are from PBE0 with 1/ε∞ of exact exchange, in one snapshot of PET-MAD's zero-point and 300 K vibrations. The channel's edges are HSE06's at r²SCAN's lattice, with the valence edge raised as spin–orbit coupling raises r²SCAN's. The code is our DFT code, but for the channel's lattice and spin–orbit shift and the glass's ε∞, which are VASP's. The optical permittivity is from r²SCAN in VASP.", "check_against_measurements": {"summary": "This method failed its check, against internal photoemission from one group on 12 channels and photoemission from seven groups on silicon. Between channels, a change in the insulator's conduction edge over the channel's valence edge was 0.68 eV off (root mean square), where 0.5 was allowed and predicting no change gives 0.70. A change of insulator was 0.69 eV off for electrons, against 0.64, and 0.87 for holes, against 0.92. Without silica, both were about twice as far off as predicting no change. Against internal photoemission, the conduction edges of insulators other than silica lay 0.5 eV too low on silicon, on average, and 0.5 eV too high on germanium. Barriers for holes were 0.7 eV too high on average, and Al₂O₃'s and HfO₂'s on silicon 0.9 to 2.3 eV too high. Nine of the alloy channels weren't compared, SiGe among them. The channel's gap, which the barrier for electrons subtracts, is unchecked, as are the density, the permittivity and the bonds.", "properties": {}}, "caveats": ["The potential feels no long-range field, and it sets where the ions near the interface end up, and so the interface's dipole. Melting eight pairs again in r²SCAN moved their mean barriers by up to 0.7 eV, and the standard errors leave that out.", "A stack has a gap if r²SCAN gives it over 0.3 eV at its one k-point. The others are averaged in, and the mean is unsound if they are the majority.", "By our own rule, a cell is partly crystallised if its cations' strongest Bragg peak is over half a perfect crystal's. Glassy ones have 0.15 to 0.4 of it, and some lie between.", "The hybrid's gaps of these glasses can miss those of real films by about 2 eV either way. Silica's is 9.9 eV against a measured 8.9 (Afanas'ev and Stesmans, 2000)."], "percent_of_stacks_with_a_gap": 80.0, "channel_gap_ev": 0.881, "values": {"electron_barrier_ev": 1.035, "hole_barrier_ev": 3.654, "insulator_gap_ev": 5.57, "density_g_cm3": 3.139, "optical_permittivity": 3.646}, "standard_errors_of_sampling": {"electron_barrier_ev": 0.132, "hole_barrier_ev": 0.139, "insulator_gap_ev": 0.058, "density_g_cm3": 0.051, "optical_permittivity": 0.073}, "standard_deviation_between_stacks_ev": 0.397, "with_the_glass_edges_from": {"r2scan": {"electron_barrier_ev": 0.019, "hole_barrier_ev": 2.42}, "hse06": {"electron_barrier_ev": 0.556, "hole_barrier_ev": 3.164}, "dielectric_dependent_pbe0_at_rest": {"electron_barrier_ev": 1.036, "hole_barrier_ev": 3.714}}, "partly_crystallised_but_counted_with_the_rest": {"stacks": "0 of 10", "cells_of_the_glass": "0 of 6"}, "definitions": "The barrier for holes is the channel's valence edge less the insulator's, and that for electrons is the insulator's conduction edge less the channel's. By our own rule, the glass's valence edge passes over one filled level for every 20 anions, which in oxides usually puts it 0.2 to 0.7 eV under the highest, and with nitrogen can put it further. Its conduction edge passes over up to as many empty levels that are spread over fewer than ten atoms.", "run_times": ["r²SCAN and HSE06 on the channel's crystal in our DFT code (8 atoms): 40 s on 16 vCPUs (AMD EPYC).", "melt, quench and vibrations of the glass with PET-MAD, 6 runs (110 atoms): 818 to 1,363 s each on 4 vCPUs (Intel Xeon).", "r²SCAN relaxation of the glass in our DFT code, 6 runs (110 atoms): 114 to 442 s each on 16 vCPUs (AMD EPYC, Intel Xeon).", "levels of the glass in our DFT code, once with HSE06 and twice with dielectric-dependent PBE0, 6 runs (110 atoms): 258 to 387 s each on 16 vCPUs (AMD EPYC, Intel Xeon).", "melt and quench of the insulator on the channel with PET-MAD, 10 runs (236 atoms): 1,101 to 1,605 s each on 16 vCPUs (AMD EPYC).", "r²SCAN relaxation of the stack in our DFT code, 10 runs (236 atoms): 175 to 924 s each on 16 vCPUs (AMD EPYC, Intel Xeon)."]}